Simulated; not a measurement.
{"formula": "LaPdAuSn", "space_group": "P6_3mc", "property": "band gap", "method": {"name": "HSE06, without phonons or spin–orbit coupling", "program": "dft", "known_error": "In our tests HSE06 closed several narrow gaps, of up to 0.3 eV, and an optical one of 0.75 eV. A zero can also be false where the real crystal has a lower symmetry."}, "structure": {"cell": {"a": 4.709, "c": 9.591}, "sites": [["La", "2b", "1/3", "2/3", 0], ["Pd", "2b", "1/3", "2/3", 0.3363], ["Au", "2b", "1/3", "2/3", 0.663], ["Sn", "2a", 0, 0, 0.2659]], "relaxed_in": "r²SCAN", "starting_structure": "a calculated one from the Open Quantum Materials Database"}, "values": {"band_gap_eV": 0.0, "band_gap_with_spin_orbit_eV": null}, "ground_state": {"method": "r²SCAN", "program": "dft", "energy_above_hull_meV_per_atom": 65, "band_gap_eV": 0.0, "band_gap_with_spin_orbit_eV": 0.0, "magnetic_order": "none"}, "notes_on_the_results": {"notes": ["HSE06 with spin–orbit coupling wasn't run, since so plain a metal would have no gap with it either."]}, "run_times": {"this_property": ["HSE06 single point with band energies (8 atoms, 108 k-points, bands at 5 k-points): 47 s on 16 vCPUs (Intel Xeon)."]}}